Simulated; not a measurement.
{"formula": "Rh4Al", "space_group": "I4/m", "property": "plasma frequency and Fermi velocity", "method": {"name": "r²SCAN", "program": "The DFT code and BoltzTraP2 26.3.1", "known_error": "In our tests on 28 metals, its plasma frequencies missed the measured ones by 13% in the median and were mostly too high, most of all in the magnets Fe and FeSn, at 1.7 and 2.6 times the measured."}, "notes": ["BoltzTraP2 interpolated the bands from 414 irreducible k-points. The sums over the Fermi surface are at 300 K, without spin–orbit coupling. The plasma frequency is Drude's, unscreened. All electrons are taken to have one mean free path λ, which isn't calculated. Correlations that make electrons heavier are left out."], "values": {"plasma_frequency_eV": 3.78, "rms_fermi_velocity_1e5_m_per_s": 2.59, "resistivity_times_mean_free_path_1e-16_ohm_m2": 9.72, "lowest_plasma_frequency_eV": 3.56, "highest_plasma_frequency_eV": 4.2, "resistivity_times_mean_free_path_along_best_axis_1e-16_ohm_m2": 8.35, "resistivity_times_mean_free_path_along_worst_axis_1e-16_ohm_m2": 10.6}, "structure": {"cell": {"a": 5.982, "c": 3.825}, "sites": [["Rh", "8h", 0.1976, 0.3976, 0], ["Al", "2a", 0, 0, 0]], "relaxed_in": "r²SCAN", "starting_structure": "a calculated one from the Alexandria database"}, "ground_state": {"method": "r²SCAN", "program": "dft", "energy_above_hull_meV_per_atom": 58, "magnetic_order": "none"}, "notes_on_the_results": {"notes": ["The plasma frequency is 3.56 eV in the ab plane and 4.20 along c, with a root mean square of 3.78. On their own k-mesh, these sums have 1.11 states per eV and atom at the Fermi level.", "The resistivity times λ is 10.6 × 10⁻¹⁶ Ω m² in the ab plane and 8.35 along c, with a harmonic mean of 9.72."]}, "run_times": {"this_property": ["r²SCAN single point with band energies, 3 runs (5 atoms, 640 k-points): from 11 s (bands at 168 k-points) to 17 s (bands at 414 k-points) on 4 vCPUs (AMD EPYC), summing to 43 s.", "BoltzTraP2, band interpolation and Boltzmann transport, 2 runs (5 atoms, 5 bands): 4 s (168 irreducible k-points) and 5 s (414 irreducible k-points) on 4 vCPUs (Intel Xeon).", "Together these used 3.5 vCPU-minutes."]}}